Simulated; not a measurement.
{"formula": "SrY2IrO6", "space_group": "P2_1/c", "property": "Mössbauer parameters", "of": {"nucleus": "193Ir"}, "method": {"name": "r²SCAN", "program": "dft", "known_error": "These runs use the DFT code's usual PAW data, as the ground state did."}, "notes": ["The hyperfine field rests on the calculated magnetic order, leaves out its orbital and dipolar parts, which can be as large, and isn't given as a value. It has hardly been tested at this nucleus, and may be several times off.", "Spin–orbit coupling is left out, which can move the gradients at and beside Ir. In our tests it moved some heavy elements' by next to nothing, and Bi's in Bi₂Se₃ by over half.", "The gradients are those of the magnetic state, whose order, uneven filling of the orbitals or slight distortion can give a site a gradient or an asymmetry that the structure's symmetry forbids.", "The gradient at Ir depends on how its open d shell is filled, which spin–orbit coupling, left out here, can change. In our tests on four salts of Fe with nearly degenerate d orbitals, the splittings were mostly 1.6 to 3 times too large.", "The remaining notes are on the crystal's structure and ground state.", "The magnetic orders were compared without spin–orbit coupling, which is strong on Ir, and can change which is lowest.", "r²SCAN can choose the wrong magnetic order, or give one to a crystal that really has none."], "caution": "The crystal's structure or ground state is in some doubt; see the notes after the results.", "values": {"sites": {"Ir": {"isomer_shift_mm_per_s": -1.23, "quadrupole_splitting_mm_per_s": -5.38, "Vzz_1e21_V_per_m2": -32.5, "asymmetry": 0.67, "Vzz_axis": "at 83° to its shortest bond (to O)", "contact_hyperfine_field_T": null}}}, "structure": {"cell": {"a": 5.515, "b": 5.986, "c": 10, "beta": 123.61}, "sites": [["Y", "4e", 0.213, 0.0373, 0.7203], ["Sr", "2a", 0, 0, 0], ["Ir", "2d", 0.5, 0, 0.5], ["O", "4e", 0.162, 0.1533, 0.4772], ["O", "4e", 0.2251, 0.7359, 0.3835], ["O", "4e", 0.4295, 0.1246, 0.2865]], "relaxed_in": "r²SCAN", "starting_structure": "a guess, made by putting other elements into a known structure and scaling its cell"}, "ground_state": {"method": "r²SCAN", "program": "dft", "energy_above_hull_meV_per_atom": 155, "magnetic_order": "antiferromagnetic"}, "notes_on_the_results": {"notes": ["The parameters are for atoms at rest. Velocities are for the γ ray of 73 keV. The splitting has the sign of eQVzz, for the ground level's tabulated quadrupole moment Q of +751 mb (Stone, IAEA, INDC(NDS)-0833, 2021).", "At Ir the calculation gives a contact hyperfine field of size 34.7 T.", "By Löwdin's projections in the DFT code, Ir's d orbitals hold 7.01 electrons, and dxy + dx²−y² − (dxz + dyz)/2 − dz² is −0.61, with z along the axis of Vzz. These counts move charge from anions to cations, so they compare only between sites with like neighbours, and to about 0.03 electron. A positive imbalance makes Vzz more positive, but uneven p orbitals, which aren't counted, often outweigh it.", "The isomer shift is against Ir metal, from the density at the nucleus by a straight line that is fitted to the measured shifts of 7 sites. So few sites make the known error itself unsure, and five of them are complex ions, which we calculated in salts of our own choice.", "The remaining notes are on the crystal's structure and ground state.", "The crystal's relaxation moved far from the starting structure.", "Without a U, the gap in r²SCAN of a compound with moments on an open d shell can be several times too narrow.", "We don't give the band gap with spin–orbit coupling, which is in doubt."]}, "run_times": {"this_property": ["r²SCAN single point with electric field gradients (40 atoms, 80 k-points, spin-polarised): 2.0 min on 16 vCPUs (Intel Xeon).", "r²SCAN single point (40 atoms, 80 k-points, spin-polarised): 94 s on 16 vCPUs (AMD EPYC).", "Together these used 57 vCPU-minutes."]}}